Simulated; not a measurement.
{"formula": "KYCuBr6", "space_group": "C2", "property": "effective masses", "method": {"name": "r²SCAN+rVV10 without spin–orbit coupling or phonons, as the bare bands' conductivity masses, averaged over each edge's carriers at 300 K", "program": "The DFT code and BoltzTraP2 26.3.1"}, "notes": ["A carrier's mass is the harmonic mean over directions.", "The distance to the next band is the least at one k-point, among the states within 0.1 eV of the edge.", "The masses are averaged over magnetic domains.", "The moments are held in their order, which a real crystal may have lost at 300 K. Another order, even of nearly the same energy, can halve or double a heavy mass.", "Values are capped at 50 mₑ. A heavier mass is only rough, and the interpolation's noise can make it far too light.", "The remaining notes are on the crystal's structure and ground state.", "Without a U, the gap in r²SCAN+rVV10 of a compound with moments on an open d shell can be several times too narrow.", "r²SCAN+rVV10 can choose the wrong magnetic order, or give one to a crystal that really has none."], "caution": "Some of these results are doubtful; see the notes after them.", "structure": {"cell": {"a": 7.339, "b": 11.4, "c": 7.031, "beta": 95.99}, "sites": [["K", "2a", 0, 0, 0], ["Y", "2b", 0, 0.6605, 0.5], ["Cu", "2b", 0, 0.3112, 0.5], ["Br", "4c", 0.1216, 0.4629, 0.7239], ["Br", "4c", 0.1781, 0.1616, 0.6891], ["Br", "4c", 0.1924, 0.7966, 0.7654]], "relaxed_in": "r²SCAN+rVV10", "starting_structure": "a calculated one from the Alexandria database"}, "values": {"electron_mass_mₑ": 11, "electron_masses_by_direction_mₑ": {"along b": 8.1, "along [101]": 8.2, "at 3° from [10−1]": 36}, "electron_density_of_states_mass_mₑ": 7.5, "effective_density_of_conduction_states_at_300_K_per_cm3": 5.1e+20, "distance_to_the_next_conduction_band_of_its_spin_eV": 3.23, "hole_mass_mₑ": 24, "hole_masses_by_direction_mₑ": {"along b": 16, "at 12° from a": 20, "at 12° from the normal to the ab plane": "over 50"}, "hole_density_of_states_mass_mₑ": 15, "effective_density_of_valence_states_at_300_K_per_cm3": 1.4e+21, "distance_to_the_next_valence_band_of_its_spin_eV": 0.03}, "ground_state": {"method": "r²SCAN+rVV10", "program": "dft", "energy_above_hull_meV_per_atom": 56, "magnetic_order": "antiferromagnetic", "kind_of_order_is_decided_in_this_method": false}, "notes_on_the_results": {"notes": ["Holes: 16.4 mₑ along b, 20.4 at 12° from a and 67 at 12° from the normal to the ab plane, with a harmonic mean of 24.0. Their density-of-states mass, with all bands and valleys, is 14.7 mₑ. At the edge's own wavevector, the next band of its spin lies 0.07 eV lower. Among the states within 0.1 eV of the edge, that vertical distance falls to about 0.03 eV.", "The gap of these bands, 0.98 eV, is well under HSE06's, 2.24, but HSE06 can overstate the gaps of such compounds, so either may be the nearer.", "The magnetic cell is twice as large as the crystal's primitive cell. That folds the bands, so the next band can be the same one, brought from another wavevector.", "The remaining notes are on the crystal's structure and ground state.", "The magnetic order is undecided, since the lowest states are too close to rank with confidence.", "The gap depends on the order: in r²SCAN+rVV10 and on the same k-points, another state, with a net moment of 1.0 μB per formula unit, has a gap that is 0.13 eV narrower."], "on_the_method": {"known_error": "We have no test on magnets or on bands as narrow as its electrons' and holes', whose masses depend strongly on the functional, and whose real carriers often hop as small polarons."}}, "run_times": {"this_property": ["r²SCAN+rVV10 single point with band energies, 4 runs (18 atoms, 64 k-points, spin-polarised): from 66 s (bands at 50 k-points) to 4.6 min (bands at 320 k-points) on 16 vCPUs (Intel Xeon), summing to 12 min.", "BoltzTraP2, band interpolation and Boltzmann transport (18 atoms, 12 bands, 311 irreducible k-points): 5 s on 4 vCPUs (AMD EPYC).", "Together these used 3.2 vCPU-hours."]}}